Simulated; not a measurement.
{"formula": "V2Pd4Au3", "space_group": "C2/m", "property": "electric field gradients and quadrupole couplings", "method": {"name": "r²SCAN", "program": "our DFT code", "known_error": "These runs use our DFT code's usual PAW data, as the ground state did."}, "notes": ["The gradients are for atoms at rest. Vzz is the tensor's principal value of largest size. A coupling is the size of eQVzz/h, for the isotope's tabulated quadrupole moment Q (Stone, IAEA, INDC(NDS)-0833, 2021). A site's number counts its element's sites in the structure's order.", "Spin–orbit coupling is left out, which can move the gradients at and beside Au. In our tests it moved some heavy elements' by next to nothing, and Bi's in Bi₂Se₃ by over half.", "The gradients are those of the magnetic state, whose order, uneven filling of the orbitals or slight distortion can give a site a gradient or an asymmetry that the structure's symmetry forbids. Where it makes a site's atoms differ, the largest is given. An NQR line leaves out the hyperfine field of that order, which would split it.", "The remaining notes are on the crystal's structure and ground state.", "r²SCAN can give a metal moments that are too large, or that the real one lacks, and can choose the wrong order."], "caution": "Some of these results are doubtful; see the notes after them.", "structure": {"cell": {"a": 9.196, "b": 2.817, "c": 11.633, "beta": 111.26}, "sites": [["V", "4i", 0.4481, 0, 0.7797], ["Pd", "4i", 0.2185, 0, 0.8864], ["Pd", "4i", 0.324, 0, 0.3246], ["Au", "2a", 0, 0, 0], ["Au", "4i", 0.1067, 0, 0.4396]], "relaxed_in": "r²SCAN", "starting_structure": "a calculated one from the Alexandria database"}, "values": {"sites": {"V": {"Vzz_1e21_V_per_m2": 2.41, "asymmetry": 0.35, "isotope": "51V", "quadrupole_coupling_size_MHz": 3.02, "highest_NQR_line_MHz": 0.64}, "Pd1": {"Vzz_1e21_V_per_m2": 6.74, "asymmetry": 0.22, "isotope": "105Pd", "quadrupole_coupling_size_MHz": 108, "highest_NQR_line_MHz": 32.0}, "Pd2": {"Vzz_1e21_V_per_m2": 5.87, "asymmetry": 0.09, "isotope": "105Pd", "quadrupole_coupling_size_MHz": 93.7, "highest_NQR_line_MHz": 28.1}, "Au1": {"Vzz_1e21_V_per_m2": 7.69, "asymmetry": 0.56, "Vzz_axis": "at 68° to its shortest bond (to Pd)", "isotope": "197Au", "quadrupole_coupling_size_MHz": 102, "highest_NQR_line_MHz": 53.5}, "Au2": {"Vzz_1e21_V_per_m2": -3.74, "asymmetry": 0.73, "Vzz_axis": "along a", "isotope": "197Au", "quadrupole_coupling_size_MHz": 49.5, "highest_NQR_line_MHz": 26.8}}}, "ground_state": {"method": "r²SCAN", "program": "our DFT code", "energy_above_hull_meV_per_atom": null, "magnetic_order": "antiferromagnetic"}, "notes_on_the_results": {"notes": ["By Löwdin's projections in our DFT code, Au1's d orbitals hold 9.66 electrons, and dxy + dx²−y² − (dxz + dyz)/2 − dz² is +0.04, with z along the axis of Vzz; Au2's d orbitals hold 9.70 electrons, and dxy + dx²−y² − (dxz + dyz)/2 − dz² is −0.02, with z along the axis of Vzz. These counts move charge from anions to cations, so they compare only between sites with like neighbours, and to about 0.03 electron. A positive imbalance makes Vzz more positive, but uneven p orbitals, which aren't counted, often outweigh it.", "The gradient at Pd1 and Pd2 is what is left of large parts that cancel. In our repeats of gradients over 0.3 × 10²¹ V/m² that passed our other checks, our DFT code's and VASP's sizes differed by over a quarter at 3 of 36 sites of Pd.", "The gradient at Au1 and Au2 is less sure than the known error says. Those of linear gold(I) were 11 to 38% too small, and those of square-planar gold(III) up to 1.9 mm/s off, most of all where the measured one is near zero.", "At V, Pd1 and Pd2, a coarser mesh of k-points may change the gradient by up to a quarter, or by 0.04 × 10²¹ V/m² where it is small.", "The remaining notes are on the crystal's structure and ground state.", "In its magnetic order, a distortion strains the crystal by up to 0.4%, which is averaged out in the structure that is given.", "We don't give the energy above the hull, which is in doubt."]}, "run_times": {"this_property": ["Our DFT code, r²SCAN single point with electric field gradients (18 atoms, 702 k-points, spin-polarised): 7.0 min on 60 vCPUs (Intel Xeon).", "Our DFT code, r²SCAN single point with electric field gradients on a coarser k-mesh as a check (18 atoms, 352 k-points, spin-polarised): 2.1 min on 16 vCPUs (Intel Xeon).", "Our DFT code, r²SCAN single point (18 atoms, 352 k-points, spin-polarised): 2.6 min on 16 vCPUs (AMD EPYC).", "Together these used 8.3 vCPU-hours."]}}